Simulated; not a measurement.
{"subject": "Diffusion of one Ni adatom on Ru(0001) under 3% of biaxial tension", "series": ["Adatoms on Ru(0001) under 3% of biaxial tension, in which the adatom changes", "Ni adatoms on Ru(0001), under strain, in which the biaxial strain changes"], "substrate": "The cell has Ru₆₄ and one adatom, in 11.11 × 11.11 Å at 60°, and is 21.9 Å high. It was cut from the hcp crystal (a = 2.697 Å in r²SCAN+rVV10, and r²SCAN+rVV10's c/a of 1.577), with close-packed rows along x, and its lowest 32 atoms are held. The clean slab was relaxed in each semilocal method, also from one random shake, which found nothing lower by over 0.02 eV. No other reconstruction was tried, whatever the real face does.", "method": {"r²SCAN+rVV10": "Plane-wave PAW in the DFT code, with a cutoff of 510 eV (the middle of a smooth one), 3 × 3 k-points centred on Γ, Gaussian smearing of 0.15 eV extrapolated to zero, and a dipole correction. Spin is collinear, with a free moment. Each site and saddle is converged to 0.03 eV/Å on DFT's own forces, and each saddle's DFT curvature along its path is negative or nearly zero, unless a doubt says otherwise. Forces had an SCF tolerance of 1e-6 eV an atom, which is looser than the default. Each energy had the default, and the program's search for lower electronic states.", "PBEsol": "Converged in the same way at its own lattice constant (-0.2%), with a cutoff of 420 eV. Its points began at r²SCAN+rVV10's, and it had no search of its own for other sites or paths.", "RPBE": "Converged in the same way at its own lattice constant (+1.4%), with a cutoff of 420 eV. Its points began at r²SCAN+rVV10's, and it had no search of its own for other sites or paths.", "search": "The learned potential PET-OMat-S v1.0.0, corrected to this case's 11 r²SCAN+rVV10 points, proposed the structures. From 6 unlike places it found 2 sites and traced 2 paths between sites, and 4 exchanges with one surface atom, of which DFT followed the lowest if it came within about 0.6 eV of the hops. Every energy here is DFT's, but which sites a saddle joins, and the stability of each point in other directions, rest on that corrected potential. An exchange that DFT didn't follow can still end far below the adatom's lowest site.", "left_out": "The energies have no zero-point or thermal part, and no spin–orbit coupling. The cell is neutral, and the surface has no defects but those named."}, "known_errors": ["No measurement on a strained, capped, alloyed or partly covered metal was compared. Against 87 measured barriers on flat faces, mostly of metals, r²SCAN+rVV10's median error is 26% (0.08 eV), more often too high than too low, which misses our mark of 20%. Between cases that share an adatom or a substrate and differ by over 0.1 eV, it has the right order in 169 of 186 pairs, with a mean error of 47% of the mean difference. The measurements have errors too, and those of different laboratories sometimes differ severalfold. On the 67 that all three have, the median errors are 25% in r²SCAN+rVV10, 26% in PBEsol and 19% in RPBE.", "Against 26 measured adsorption energies of metal atoms, nearly all on metals, r²SCAN+rVV10's median error is 26% (0.53 eV; always guessing the measured median gives 15%), and it binds too strongly in 21. That misses our mark of 10%.", "A harder search from other starts, begun on another potential, was made for 24 random cases of this sort. It changed none of 31 barriers by over 0.03 eV, and 2 more had a value in only one of the searches. Rearranged structures are only met by chance, and it met one over 0.1 eV below the usual search's lowest in 1 of those cases. In one its lowest site was 1.6 eV (20%) higher.", "In 15 random cases on flat metals, two more layers with a finer k-mesh and more vacuum changed barriers by a mean of 0.01 eV (2% of their mean size) and at most 0.03 eV, and adsorption energies by a mean of 0.04 eV (1% or less of their mean size) and at most 0.14 eV. In 1 case the larger cell gave no barrier. In one more the two cells' lowest sites were unlike structures, 2.8 eV apart.", "In 11 random cases on flat metals, a wider cell changed barriers by a mean of 0.01 eV (3% of their mean size) and at most 0.07 eV, and adsorption energies by a mean of 0.04 eV (1% of their mean size) and at most 0.11 eV. In one more the two cells' lowest sites were unlike structures, 1.1 eV apart."], "meanings": "An adsorption energy is from the clean slab and the free atom, and is negative where the atom binds. A barrier for hopping is the highest saddle on the lowest route that was found from the adatom's lowest site to a copy of it, less that site's energy. A structure counts as rearranged, and not as a site, if an atom of the slab has left its place, or if the adatom lies over 2 Å below where it would touch the slab from above (by covalent radii).", "doubts": ["Some of these results are doubtful; see the notes after them."], "energies_eV": {"barrier for hopping, in the easiest direction": {"r²SCAN+rVV10": 0.367, "PBEsol": 0.409, "RPBE": 0.357}, "adsorption energy": {"r²SCAN+rVV10": -4.238, "PBEsol": -4.905, "RPBE": -3.742}}, "agreement_between_methods": ["The barrier for hopping spans 0.052 eV among these 3 methods, or 14% of their mean size.", "The adsorption energy spans 1.163 eV among these 3 methods, or 27% of their mean size.", "They agree on the sign of each energy that more than one of them gives."], "rates_per_second": {"about": "At 25, 100, 250 and 400 °C, for crossing one copy of that saddle from the site that its barrier counts from, by transition-state theory with no tunnelling or recrossing. Every method takes r²SCAN+rVV10's prefactors, which treat the adatom alone, on a held slab, as a quantum harmonic oscillator. The prefactors haven't been checked against measurements, and an error of 0.1 eV in a barrier changes a rate 49-fold at 25 °C and 5.6-fold at 400 °C.", "hopping, in the easiest direction": {"prefactor": "4.1e12, 4.0e12, 4.0e12, 4.0e12 (from vibrations of 4.1, 4.1 and 6.0 THz at the site, and 4.4 and 5.8 THz across the saddle)", "r²SCAN+rVV10": "2.5e6, 4.5e7, 1.2e9, 7.2e9", "PBEsol": "5.0e5, 1.2e7, 4.6e8, 3.5e9", "RPBE": "3.8e6, 6.1e7, 1.5e9, 8.5e9", "fastest_over_slowest": "7.6, 5, 3.2, 2.5"}}, "routes_in_r²SCAN+rVV10": {"barrier for hopping, in the easiest direction": "Routes of this height span the whole plane. On the corrected potential one of them has 2 moves, of 1.6 and 1.6 Å, and advances by (1.4, 2.4) Å."}, "sites_and_saddles_in_r²SCAN+rVV10": {"lowest site": {"place": "an hcp hollow (above an atom of the second layer)", "nearest_neighbours_A": "3 Ru at 2.35", "height_over_the_clean_slab's_outermost_atom_A": 1.58, "most_displaced_atom_of_the_slab": "Ru, by 0.18 Å", "adatom's_Bader_charge_e": -0.01, "adatom's_Hirshfeld_moment_muB": 0.49, "cell's_moment_muB": 3.59, "change_in_the_work_function_eV": -0.13, "atoms_around_the_adatom_A": "Ni 0.00 0.00 0.00; Ru 1.54 -0.89 -1.54; Ru 0.00 1.78 -1.54; Ru -1.54 -0.89 -1.54; Ru 0.00 0.00 -3.55; Ru 2.78 1.60 -1.57; Ru 0.00 -3.21 -1.57; Ru -2.78 1.60 -1.57"}, "saddle of the hop": {"energy_over_the_lowest_site_eV": 0.367, "place": "a bridge", "nearest_neighbours_A": "2 Ru at 2.34", "height_over_the_clean_slab's_outermost_atom_A": 1.76, "most_displaced_atom_of_the_slab": "Ru, by 0.17 Å", "adatom's_Bader_charge_e": 0.06, "adatom's_Hirshfeld_moment_muB": 1.1, "cell's_moment_muB": 4.03, "change_in_the_work_function_eV": -0.23, "adatom's_rough_share_of_the_motion_along_the_path": 0.96, "atoms_around_the_adatom_A": "Ni 0.00 0.00 0.00; Ru -0.87 1.29 -1.75; Ru 0.68 -1.40 -1.75; Ru 1.96 1.13 -1.72; Ru -2.20 -1.27 -1.73; Ru -0.80 -0.47 -3.75; Ru 0.57 3.53 -1.76; Ru 3.34 -1.28 -1.76; Ru -3.59 1.14 -1.76; Ru -0.81 -3.68 -1.76"}, "other site 1": {"energy_over_the_lowest_site_eV": 0.217, "place": "an fcc hollow (above no atom of the second layer)", "nearest_neighbours_A": "3 Ru at 2.36", "height_over_the_clean_slab's_outermost_atom_A": 1.61, "most_displaced_atom_of_the_slab": "Ru, by 0.17 Å", "adatom's_Bader_charge_e": -0.01, "adatom's_Hirshfeld_moment_muB": 0.87, "cell's_moment_muB": 3.41, "change_in_the_work_function_eV": -0.14, "atoms_around_the_adatom_A": "Ni 0.00 0.00 0.00; Ru 1.53 0.89 -1.56; Ru 0.00 -1.77 -1.56; Ru -1.53 0.89 -1.56; Ru 2.77 -1.60 -1.59; Ru 0.00 3.20 -1.59; Ru -2.77 -1.60 -1.59; Ru 1.38 -0.79 -3.60; Ru 0.00 1.59 -3.59; Ru -1.38 -0.79 -3.59"}}, "clean_surface": {"work_function_eV": {"r²SCAN+rVV10": 4.99, "PBEsol": 5.04, "RPBE": 4.7}, "top_layer's_d_band_centre_from_the_Fermi_level_eV": {"r²SCAN+rVV10": {"Ru": -1.47}}}, "free_atom": {"moment_muB": {"r²SCAN+rVV10": 2.0, "PBEsol": 2.0, "RPBE": 2.0}}, "notes_on_the_results": {"doubts": ["For the other site 1, the program warned in r²SCAN+rVV10 that it couldn't confirm the electronic state as the lowest."]}, "run_times": ["r²SCAN+rVV10 relaxation of a bulk metal in the DFT code (2 atoms): 12 s on 8 vCPUs (AMD EPYC).", "r²SCAN+rVV10 relaxation of a clean slab (64 atoms): 934 s on 16 vCPUs (AMD EPYC).", "search for sites and paths on the learned potential PET-OMat-S v1.0.0 (65 atoms): 83 s on 8 vCPUs (AMD EPYC).", "r²SCAN+rVV10 single points that steer the search in the DFT code, 2 runs (65 atoms): 1,511 to 2,366 s each on 16 vCPUs (AMD EPYC 9755, Intel Xeon).", "search for sites and paths on the learned potential PET-OMat-S v1.0.0, corrected to the DFT points so far, 3 runs (65 atoms): 81 to 117 s each on 8 vCPUs (AMD EPYC, Intel Xeon).", "r²SCAN+rVV10 points that settle a minimum, and its search for lower states, in the DFT code, 2 runs (65 atoms): 707 to 2,057 s each on 16 vCPUs (AMD EPYC, Intel Xeon).", "r²SCAN+rVV10 points that settle a saddle, and its search for lower states, in the DFT code (65 atoms): 3,101 s on 16 vCPUs (Intel Xeon).", "r²SCAN+rVV10 single point of a clean slab, with the search for lower states, in the DFT code (64 atoms): 1,364 s on 16 vCPUs (AMD EPYC).", "r²SCAN+rVV10 states of a free atom in the DFT code (1 atoms): 150 s on 8 vCPUs (AMD EPYC).", "r²SCAN+rVV10 single points for the adatom's vibrations in the DFT code, 2 runs (65 atoms): 1,273 to 1,876 s each on 16 vCPUs (AMD EPYC 9755, Intel Xeon 6975P-C).", "PBEsol relaxation of a bulk metal in the DFT code (2 atoms): 8 s on 8 vCPUs (AMD EPYC).", "PBEsol relaxation of a clean slab, 2 runs (64 atoms): 25 to 280 s each on 16 vCPUs (AMD EPYC).", "PBEsol single point of a clean slab, with the search for lower states, in the DFT code (64 atoms): 391 s on 16 vCPUs (AMD EPYC).", "PBEsol states of a free atom in the DFT code (1 atoms): 58 s on 8 vCPUs (AMD EPYC).", "PBEsol points that settle a minimum, and its search for lower states, in the DFT code, 2 runs (65 atoms): 525 to 880 s each on 16 vCPUs (Intel Xeon).", "PBEsol points that settle a saddle, and its search for lower states, in the DFT code (65 atoms): 489 s on 16 vCPUs (AMD EPYC).", "RPBE relaxation of a bulk metal in the DFT code (2 atoms): 8 s on 8 vCPUs (AMD EPYC).", "RPBE relaxation of a clean slab, 2 runs (64 atoms): 18 to 343 s each on 16 vCPUs (AMD EPYC).", "RPBE single point of a clean slab, with the search for lower states, in the DFT code (64 atoms): 341 s on 16 vCPUs (AMD EPYC).", "RPBE states of a free atom in the DFT code (1 atoms): 18 s on 8 vCPUs (AMD EPYC).", "RPBE points that settle a minimum, and its search for lower states, in the DFT code, 2 runs (65 atoms): 318 to 1,108 s each on 16 vCPUs (AMD EPYC, Intel Xeon).", "RPBE points that settle a saddle, and its search for lower states, in the DFT code (65 atoms): 494 s on 16 vCPUs (AMD EPYC)."]}